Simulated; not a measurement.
{"formula": "Co5Al", "space_group": "P-62m", "property": "magnetic ground state among collinear orders", "method": {"name": "r²SCAN", "program": "dft", "known_error": "On metals of V to Ni other than oxides and halides in our tests, it told rightly whether a magnet has a net moment or is an antiferromagnet in 82 of 96, made strong magnets' net moments 14% too large on average, and gave moments to 13 of 22 that have no magnetic order. Its competing phases and elements may have used any of our builds. Put on one zero, their energies agreed within 0.13 meV per atom in nine of ten, but about one magnetic run in fifty ended in another state."}, "notes": ["The moments are spins alone, and a site's is that within a sphere whose radius is about 0.4 of its atom's shortest bond.", "A label such as Co1 counts that element's sites, in the structure's order.", "Moments that are too large can reverse the polarisation's sign, as they do in iron.", "r²SCAN puts the magnetic metals Cr, Fe and Co too low in energy beside many of their compounds, so one that has been made can seem unstable, most of all where that element is among its competing phases.", "In our tests r²SCAN made most magnetic metals' net moments too large, a few by over half. A weak moment can be several times too large, and even a large one may not be real."], "caution": "Some of these results are doubtful; see the notes after them.", "values": {"magnetic_order": "ferromagnetic", "kind_of_order_is_decided_in_this_method": true, "net_moment_μB_per_formula_unit": 8.43, "magnetisation_T": 1.48, "site_moments_μB": {"Co1": 1.77, "Co2": 1.85, "Al": -0.08}, "spin_polarisation_at_fermi_level_percent": -47, "list_of_orders": [{"order": "parallel spins", "energy_meV_per_magnetic_atom": 0}, {"order": "spins opposed in none of the Co2–Co2 pairs at 2.50 Å, none of the Co1–Co1 pairs at 2.50 Å, half of the Co1–Co2 pairs at 2.51 Å and half at 3.54 Å", "energy_meV_per_magnetic_atom": 127}, {"order": "spins opposed in none of the Co2–Co2 pairs at 2.50 Å, none of the Co1–Co1 pairs at 2.50 Å, all of the Co1–Co2 pairs at 2.51 Å and all at 3.54 Å", "energy_meV_per_magnetic_atom": 185}]}, "structure": {"cell": {"a": 4.324, "c": 4.108}, "sites": [["Co", "2c", "1/3", "2/3", 0], ["Co", "3g", 0.3337, 0, 0.5], ["Al", "1a", 0, 0, 0]], "relaxed_in": "r²SCAN", "starting_structure": "a calculated one from the Alexandria database"}, "ground_state": {"method": "r²SCAN", "program": "dft", "energy_above_hull_meV_per_atom": 104}, "notes_on_the_results": {"notes": ["By their coarse meshes of k-points, the list's energies can be several meV off.", "The polarisation is averaged over about 0.1 eV, and is negative since it favours the minority spin.", "This is the lowest state found from 11 collinear starts. The list's distances and energies, per Co, are from rougher runs with fewer k-points, on the structure relaxed from parallel spins. With the two compared states relaxed and with the full k-points, the best other state lies 103 meV per Co higher. The list leaves out further states, from +219 up."]}}